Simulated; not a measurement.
{"formula": "YUF6", "space_group": "Fm-3m", "property": "band gap", "method": {"name": "HSE06, without phonons or spin–orbit coupling", "program": "dft", "known_error": "We have no test on such magnets, and in our tests on four magnetic dioxides of actinides HSE06 missed the measured gap by 0.3 eV on average."}, "notes": ["The least direct gap is taken within one spin.", "Spin–orbit coupling, which is left out, splits a partly filled f shell, and may change this gap markedly.", "The remaining notes are on the crystal's structure and ground state.", "The ground state's moments on uranium are the spins alone, without the orbital moments that spin–orbit coupling brings. The real moments on uranium, and their order, may be quite different, or they may vanish.", "r²SCAN+U can choose the wrong magnetic order, or give one to a crystal that really has none."], "caution": "The crystal's structure or ground state is in some doubt; see the notes after the results.", "structure": {"cell": {"a": 9.022}, "sites": [["Y", "4a", 0, 0, 0], ["U", "4b", 0.5, 0.5, 0.5], ["F", "24e", 0.2413, 0, 0]], "relaxed_in": "r²SCAN+U (U = 1 eV on uranium)", "starting_structure": "a calculated one from the Alexandria database"}, "values": {"band_gap_eV": 2.19, "gap_type": "indirect, but nearly direct", "valence_top_at": "L", "conduction_bottom_at": "Γ", "least_direct_gap_eV": 2.21, "least_direct_gap_at": "Γ", "band_gap_with_spin_orbit_eV": null, "sizes_of_the_largest_moments_within_atomic_spheres_μB": {"U": 2.5}}, "ground_state": {"method": "r²SCAN+U", "program": "dft", "energy_above_hull_meV_per_atom": 154, "band_gap_eV": 1.58, "band_gap_with_spin_orbit_eV": 1.29, "magnetic_order": "ferromagnetic", "kind_of_order_is_decided_in_this_method": false}, "notes_on_the_results": {"notes": ["Both edges belong to the majority spin.", "HSE06 with spin–orbit coupling isn't set up here for magnets. The change that the coupling makes in r²SCAN+U would leave a gap of 1.91 eV, but what it does to this partly filled shell there needn't hold in HSE06.", "The remaining notes are on the crystal's structure and ground state.", "The magnetic order is undecided, since the lowest states are too close to rank with confidence.", "The gap depends on the order: in r²SCAN+U and on the same k-points, another state, with opposed spins and no net moment, has a gap that is 0.06 eV wider."]}, "run_times": {"this_property": ["HSE06 single point, 2 runs (8 atoms, 4×4×4 k-mesh, spin-polarised): 24 to 31 s each on 16 vCPUs (Intel Xeon).", "PBEsol+U single point, 3 runs (8 atoms, 16 k-points, spin-polarised): 6 to 10 s each on 4 vCPUs (Intel Xeon), summing to 22 s.", "PBEsol+U search for the lowest filling of the orbitals (8 atoms, 16 k-points, spin-polarised, light settings): 10 s on 4 vCPUs (Intel Xeon).", "Together these used 17 vCPU-minutes."]}}